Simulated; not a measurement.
{"material": "amorphous Si₈₃Ba₁₇ oxide", "nominal_atomic_percent": {"Ba": 6.01, "O": 64.66, "Si": 29.33}, "how_its_cells_were_made": "The learned potential PET-MAD-S 1.6 cooled 6 melts of about 99 atoms (starting temperature 4300 to 4500 K) at 94 to 98 K/ps, with its pressure corrected to DFT's, to 45% of their starting temperature, and then to 300 K in a few ps. VASP, in r²SCAN+rVV10 without spin, then relaxed each glass's atoms and volume at 0 K. Springs kept the hot anions from pairing. So fast a quench leaves more disorder than a real glass has, and the composition may really crystallise or unmix.", "cell": "Number 3 of 6. One cell's values scatter about the glass's.", "atoms_in_the_cell": {"Ba": 6, "O": 64, "Si": 29}, "structure": {"method": "A learned potential's quench, last relaxed in r²SCAN+rVV10 by our DFT code.", "cubic_cell_side_angstrom": 11.37, "positions_angstrom": {"Ba": [[6.61, 4.59, 5.66], [0.61, 1.17, 3.57], [2.07, 5.01, 3.47], [1.49, 1.01, 7.66], [6.1, 0.35, 8.64], [1.54, 8.41, 6.01]], "O": [[2.88, 8.46, 2.24], [9.35, 3.88, 10.15], [11.12, 0.98, 1.16], [2.03, 6.36, 0.96], [7.31, 6.95, 5.71], [2.26, 6.21, 7.86], [3.82, 10.79, 10.56], [9.52, 1.94, 3.93], [3.33, 1.24, 4.94], [0.7, 7.47, 10.41], [10.94, 5.41, 0.32], [4.64, 4.14, 9.8], [9.16, 8.68, 6.61], [10.77, 1.01, 9.82], [5.37, 6.63, 9.61], [11.2, 10.49, 6.46], [7.6, 0.18, 4.73], [1.77, 0.98, 10.71], [9.55, 4.26, 5.05], [4.61, 6.63, 1.58], [6.23, 0.23, 0.64], [4.1, 1.64, 0.38], [9.21, 4.01, 7.52], [6.42, 5.35, 0.14], [2.57, 11.0, 1.5], [6.92, 9.25, 3.56], [4.35, 4.66, 7.28], [4.54, 3.56, 4.4], [7.14, 4.74, 9.01], [3.49, 8.2, 11.09], [0.29, 4.87, 6.7], [9.34, 10.56, 8.48], [7.09, 2.54, 3.69], [3.1, 6.26, 5.39], [6.8, 9.6, 6.22], [11.09, 7.69, 1.4], [0.52, 9.72, 2.7], [6.48, 2.76, 1.17], [7.24, 7.21, 1.94], [8.58, 11.32, 10.87], [11.33, 3.69, 3.15], [3.12, 10.55, 6.59], [2.6, 2.58, 2.84], [5.08, 10.7, 4.69], [7.02, 8.05, 8.15], [11.13, 8.59, 8.21], [8.73, 3.97, 2.42], [0.35, 7.43, 3.99], [6.32, 4.93, 2.69], [7.87, 9.53, 1.15], [9.4, 8.57, 3.08], [11.12, 2.38, 6.32], [4.62, 7.26, 7.19], [2.59, 10.28, 4.06], [0.18, 5.07, 9.24], [4.72, 9.09, 8.98], [7.7, 2.17, 8.77], [0.41, 3.11, 10.93], [2.23, 3.69, 8.38], [8.23, 0.56, 2.19], [1.98, 9.43, 9.3], [10.9, 9.88, 10.47], [4.94, 1.33, 2.81], [4.23, 2.03, 8.17]], "Si": [[6.61, 10.26, 4.77], [5.91, 5.15, 9.98], [7.61, 8.19, 6.6], [7.9, 8.59, 2.47], [3.59, 6.05, 6.86], [1.21, 4.95, 8.03], [10.85, 4.33, 10.49], [3.29, 7.41, 1.09], [5.48, 7.74, 8.47], [10.18, 9.68, 7.35], [10.4, 3.79, 6.41], [9.84, 3.57, 3.58], [3.9, 3.54, 8.44], [6.15, 6.09, 1.56], [2.14, 9.85, 2.57], [3.03, 0.46, 0.17], [3.89, 2.28, 3.74], [5.43, 1.51, 1.29], [0.49, 6.71, 0.43], [9.87, 11.04, 9.94], [7.77, 11.11, 0.89], [3.58, 11.03, 5.16], [8.1, 1.25, 3.65], [8.36, 3.6, 8.87], [7.15, 3.57, 2.41], [11.01, 8.3, 2.9], [0.47, 8.84, 9.63], [3.46, 9.34, 9.96], [0.26, 1.51, 11.16]]}}, "density": {"method": "The volume that VASP's r²SCAN+rVV10 gave after the learned potential's quench.", "known_error": "It was 4% from the measured density (root mean square) in 45 oxide glasses and dense films.", "g_per_cm3": 3.01}, "thermal_conductivity": {"method": "Calculated by the harmonic theory of Allen and Feldman, in r²SCAN+rVV10 without spin, by our plane-wave PAW DFT code. That relaxed the cell's atoms again at its volume, to 0.003 eV/Å, and found its force constants by perturbation theory, at 500 eV and Γ. They were interpolated to 4×4×4 wavevectors, with the long-ranged forces of the Born charges. A mode's diffusivity sums its couplings to the others by the heat flux, and we gave that sum's delta function a Gaussian's standard deviation of 1.4 meV, which is four spacings of the lower half of the modes. The modes have Bose–Einstein statistics, and the structure is frozen at every temperature. Anharmonicity, the long free paths of sound waves, any electrons' heat and a film's interfaces are left out.", "known_error": "It usually reads low, and it failed its check on films. For about 55 bulk oxide glasses at room temperature, it gave a median 0.8 of the measured value, and 0.65 to 1.1 for eight in ten. About a quarter of those were measured as diffusivities, which we multiplied by our own heat capacities. For 19 oxide and nitride films the median was 0.8 too, but that range was 0.5 to 1.6, and it predicted the changes between one laboratory's films no better than assuming none. In–Zn and In–Ga–Zn oxides read 0.45 to 0.75, and no oxide of Hf or Zr could be checked. Other temperatures are nearly unchecked, and the cold values can be much lower still, as Si₃N₄'s was at 100 K.", "at_300_k_w_per_m_k": 0.714, "along_x_y_and_z_at_300_k_w_per_m_k": [0.906, 0.687, 0.55], "by_temperature_w_per_m_k": {"100 K": 0.372, "150 K": 0.501, "200 K": 0.593, "250 K": 0.662, "300 K": 0.714, "400 K": 0.788, "500 K": 0.834, "600 K": 0.865}}, "dielectric_response": {"method": "Perturbation theory in r²SCAN+rVV10 by our DFT code, on a shifted 2×2×2 mesh, with the ions' part from the harmonic modes at Γ. One soft mode can dominate that part in a cell.", "known_error": "These weren't themselves checked against measurements. In 356 oxide cells both constants were a median 2% above those of a method in VASP, whose static constant erred by about 25% against measured oxides. That one was 1.6 to 1.8 times too high for five of nine films with much La or Zr, and only 0.4 to 0.6 of the four highest measured constants, those of Nb₂O₅, SrTa₂O₆, LaLuO₃ and a bismuth borate.", "electronic_dielectric_constant": 2.42, "static_dielectric_constant": 5.98, "mean_born_charges_e": {"Ba": 2.59, "O": -1.69, "Si": 3.2}}, "run_times": ["r²SCAN+rVV10 relaxation, perturbation theory with a field and Allen–Feldman sums in our DFT code (99 atoms): 426 s on 16 vCPUs (AMD EPYC)."]}